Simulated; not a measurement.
{"property": "migration barrier of a dopant or an impurity", "host": "BN", "host_structure": "zinc-blende", "guest": "Al", "defect": "interstitial Al", "charge": 3, "unpaired_electrons": 0, "choice_of_charge": "A rough first look in r²SCAN tried the charges +3 and +1. This one was taken as the lowest of those over part of the gap. It needn't be the stable one at a given Fermi level.", "definition": "The highest point of the lowest path that was found on which the guest can travel without end in at least one direction, counted from the defect's lowest form (a form is a relaxed local minimum), at a fixed charge and spin. As for diffusion in equilibrium, the path needn't pass through that form, though a guest that starts there has to get out of it first. The guest may take a host atom's site while that atom stays beside it (within 3.3 Å for the lowest form, unless the path has a lower one, and about 4.7 Å on the way, or 0.3 Å more in the larger cell). It leaves out the energy to form the defect, and any trapping at others.", "method": "Plane-wave PAW DFT in our DFT code, on the host's r²SCAN lattice, with the supercell fixed and all atoms free. Forms were relaxed from many starts and joined by climbing-image elastic bands, in r²SCAN at 420 eV, in 128 sites with one mean-value k-point. The search then went on from its low forms and hops in 432 sites with the Γ point. In all it took 132 relaxations and 96 bands in r²SCAN. r²SCAN's barrier is from single points on the deciding structures, at 520 eV with one mean-value k-point. HSE06's adds to each of those the change from r²SCAN to HSE06 in the 128-site cell, where both relaxed the forms and the bands. HSE06 had no search of its own. The barrier has no spin polarisation. Single points at 420 eV, with the searches' k-points, then tested the lowest form and the highest saddle against r²SCAN's triplet and, if that lay under 2.5 eV above, against a start with opposite spins. Warnings about magnetism can come from those. A charged cell has a uniform background, and no correction, which would nearly cancel in a barrier. There is no zero-point, thermal, spin–orbit or added dispersion term.", "known_errors": "Against measured barriers of interstitials, r²SCAN missed 13 in covalent semiconductors, mostly silicon, by 0.11 eV on average (at worst 0.75 too low); 5 of H, Li and He in TiO₂, SnO₂ and In₂O₃ by 0.42 eV on average (at worst 1.15 too low); and 10 loosely measured ones, most in nitrides, by 0.43 eV on average (at worst 1.15 too low). HSE06 did about as well. None was of a halogen or in HfO₂, ZrO₂ or Al₂O₃, and a measured barrier can include trapping or be along a harder direction. The search can miss a lower form or path. A second one, with other random starts and twice the effort, moved 3 of 97 barriers by over 0.1 eV. VASP, on the same structures, came within 0.02 eV of 18 r²SCAN barriers of closed-shell defects in hosts with a gap, on average, and 0.11 at worst.", "migration_barrier_eV": {"r2SCAN": 2.57, "HSE06": 2.66}, "r2SCAN_barrier_is_for_travel": "in all three dimensions", "directions": {"about": "These are r²SCAN's as relaxed, and those by extent count from form A. Directions and planes are in the conventional cell, and stand for their equivalents, which together may span more dimensions than one path does. All but the lowest had a lighter search, and so are upper bounds.", "r2SCAN_barriers_by_extent_of_travel_eV": {"in all three dimensions": 2.58}, "if_it_never_rests_on_a_host_site": {"r2SCAN_barrier_eV": 1.34, "from_a_form_whose_r2SCAN_energy_is_eV": 1.24, "which_is": "Al between the sites. Nearest to the guest are 4 N at 1.67 Å and 6 B at 2.04 Å."}}, "path": {"about": "Structures and energies here are r²SCAN's as relaxed, before the final single points, and energies count from form A. A letter stands for all of a form's copies by symmetry, and a hop may be taken either way. Up to five of the lowest forms are listed, with those on the path. Other atoms than those named may lie well off their sites.", "forms": {"A": {"r2SCAN_energy_eV": 0.0, "is": "Al on a site of B, with a displaced B atom 3.3 Å from it. Nearest to the guest are 4 N at 1.74 to 1.80 Å."}, "B": {"r2SCAN_energy_eV": 0.25, "is": "Al on a site of B, with a displaced B atom 3.1 Å from it. Nearest to the guest are 4 N at 1.73 to 1.76 Å."}, "C": {"r2SCAN_energy_eV": 0.57, "is": "Al on a site of B, with a displaced B atom 2.1 Å from it. Nearest to the guest are 4 N at 1.69 to 1.82 Å and 1 B at 2.09 Å."}, "D": {"r2SCAN_energy_eV": 1.24, "is": "Al between the sites. Nearest to the guest are 4 N at 1.67 Å and 6 B at 2.04 Å."}, "E": {"r2SCAN_energy_eV": 1.65, "is": "Al between the sites. Nearest to the guest are 4 B at 1.83 Å and 6 N at 1.85 Å."}}, "hops": [{"hop": 1, "between": ["E", "D"], "largest_moves": "Al by 1.6 Å", "r2SCAN_energies_along_it_eV": [1.65, 1.91, 2.58, 1.8, 1.24], "is_the_highest": true}], "a_sequence_of_hops_that_repeats": [1, 1], "at_the_highest_saddle": "Nearest to the guest are 3 N at 1.70 Å and 3 B at 1.97 Å.", "r2SCAN_top_of_the_lowest_path_found_that_passes_through_A_as_relaxed_eV": 3.19}, "r2SCAN_as_relaxed_by_sites_in_the_supercell_eV": {"128": 2.68, "432": 2.58, "128, for the larger cell's form and saddle": 2.68}, "structures": {"about": "The cells are the host's r²SCAN ones. The atoms are those within 4.5 Å of the guest, in Å from it, as r²SCAN relaxed them. The saddle needn't lie beside the lowest form.", "space_group": "F-43m (216)", "conventional_cell_ang": [[3.61, 0.0, 0.0], [0.0, 3.61, 0.0], [0.0, 0.0, 3.61]], "supercell_ang": [[0.0, 10.829, 10.829], [10.829, 0.0, 10.829], [10.829, 10.829, 0.0]], "lowest_form": ["Al 0.00 0.00 0.00", "N -0.98 -0.98 -1.05", "N -0.98 1.05 0.98", "N 1.05 -0.98 0.98", "N 1.04 1.04 -1.04", "B -1.81 0.05 1.81", "B 0.05 -1.81 1.81", "B -1.81 -1.81 -0.05", "B 0.00 1.87 1.83", "B 1.87 0.00 1.83", "B -1.83 1.87 0.00", "B -1.83 0.00 -1.87", "B 1.87 -1.83 0.00", "B 0.00 -1.83 -1.87", "B -0.12 1.87 -1.87", "B 1.87 1.87 0.12", "B 1.87 -0.12 -1.87", "N -0.87 -0.87 2.68", "N -2.68 -0.87 0.87", "N -0.87 -2.68 0.87", "N 0.93 0.93 2.68", "N -2.68 0.93 -0.93", "N 0.93 -2.69 -0.93", "N 0.93 2.75 0.89", "N 2.75 0.93 0.89", "N -0.89 2.75 -0.93", "N -0.89 0.93 -2.75", "N 2.75 -0.89 -0.93", "N 0.93 -0.89 -2.75", "B 1.88 1.88 -1.88", "B 0.03 0.03 3.59", "B -3.59 0.03 -0.03", "B 0.03 -3.59 -0.03", "B 0.02 3.66 -0.02", "B 3.66 0.02 -0.02", "B 0.02 0.02 -3.66", "N -2.70 0.94 2.70", "N 0.94 -2.70 2.70", "N -2.70 -2.70 -0.94", "N 2.77 -0.88 2.71", "N -0.88 2.77 2.71", "N -2.71 2.77 0.88", "N 2.77 -2.71 0.87", "N -2.71 -0.88 -2.77", "N -0.88 -2.71 -2.77", "N 0.96 2.73 -2.73", "N 2.73 0.96 -2.73", "N 2.73 2.73 -0.96", "B -1.77 -1.78 3.58", "B -3.58 -1.78 1.77", "B -1.77 -3.58 1.77", "B -1.78 1.84 3.60", "B 1.84 -1.78 3.60", "B -3.60 1.84 1.78", "B 1.84 -3.60 1.78", "B -3.60 -1.78 -1.84", "B -1.78 -3.60 -1.84", "B 1.84 1.84 3.59", "B -3.59 1.84 -1.84", "B 1.84 -3.59 -1.84", "B -1.79 3.65 1.79", "B 3.65 -1.79 1.78", "B -1.79 -1.79 -3.65", "B 1.85 3.66 1.80", "B -1.80 3.66 -1.85", "B 3.66 1.85 1.80", "B -1.80 1.85 -3.66", "B 3.66 -1.81 -1.85", "B 1.85 -1.81 -3.66"], "highest_saddle": ["Al 0.00 0.00 0.00", "N -0.66 -1.51 0.40", "N 1.51 0.40 0.66", "N -0.40 0.66 -1.51", "B 0.76 -0.29 1.80", "B -1.80 -0.76 -0.29", "B 0.29 1.80 -0.76", "N 1.28 -1.28 -1.28", "N -0.43 0.46 2.29", "N -2.29 0.43 0.46", "N -0.46 2.29 0.43", "B -1.38 1.38 1.38", "B 2.33 -0.46 -0.39", "B 0.39 -2.33 -0.46", "B 0.46 -0.39 -2.33", "N 1.39 -1.39 2.37", "N 1.39 2.37 -1.39", "N -2.37 -1.39 -1.39", "B -1.45 -2.33 1.43", "B 2.33 1.43 1.44", "B -1.43 1.44 -2.33", "N 1.32 -3.13 0.48", "N 3.14 0.48 -1.32", "N -0.48 -1.32 -3.14", "N 3.17 -1.36 0.49", "N -0.49 -3.17 -1.36", "N 1.36 0.49 -3.17", "B 2.27 -2.27 1.38", "B -1.38 -2.27 -2.27", "B 2.27 1.38 -2.27", "N -2.29 -1.35 2.30", "N 1.35 2.30 2.29", "N -2.30 2.29 -1.35", "B -1.38 -0.47 3.21", "B 0.47 3.21 1.38", "B -3.21 1.38 -0.47", "B 0.48 1.43 3.24", "B -3.24 -0.48 1.43", "B -1.43 3.24 -0.48", "B 2.24 -2.24 -2.24", "N -2.25 2.25 2.25", "N -0.48 -3.15 2.29", "N 3.15 2.29 0.48", "N -2.29 0.48 -3.15", "B 0.42 -2.27 3.23", "B 2.27 3.23 -0.43", "B -3.23 -0.42 -2.28", "N 3.19 0.48 2.33", "N -2.33 -3.19 0.48", "N -0.48 2.33 -3.19", "B 2.33 -0.41 3.27", "B -3.27 -2.33 -0.41", "B 0.41 3.27 -2.33", "B 0.42 -4.06 1.38", "B 4.06 1.38 -0.42", "B -1.38 -0.42 -4.06", "N -0.47 -1.34 4.09", "N 1.34 4.09 0.47", "N -4.09 0.47 -1.34", "B -1.40 -4.08 -0.43", "B 4.08 -0.43 1.40", "B 0.43 1.40 -4.08", "N 1.36 0.48 4.10", "N -4.10 -1.36 0.48", "N -0.48 4.10 -1.36"]}, "warnings_in_any_run_including_those_set_aside": {"cutoff_below_recommended": "The cutoff of 420 eV is below the recommended 500 eV.", "neb_end_point": "The last end point has a residual force of 0.0831 eV/Å, so the barrier from this end point is underestimated.", "lost_moment": "An atom or the cell lost its initial magnetic moment."}, "run_times": ["a first look at one charge, with several r²SCAN relaxations side by side, in our DFT code (129 atoms): 67 s on 16 vCPUs (AMD EPYC).", "a stretch of the search, which is many r²SCAN relaxations and elastic bands, in our DFT code, 3 runs (129 to 433 atoms): 274 to 6,189 s each on 16 vCPUs (AMD EPYC).", "r²SCAN single point, in our DFT code, 2 runs (129 atoms): 13 to 23 s each on 16 vCPUs (AMD EPYC).", "r²SCAN single point, at the higher cutoff and on the finer mesh, in our DFT code, 2 runs (433 atoms): 64 to 78 s each on 16 vCPUs (AMD EPYC).", "relaxations in r²SCAN and then in HSE06, in our DFT code (129 atoms): 54 s on 16 vCPUs (AMD EPYC).", "elastic bands in r²SCAN and then in HSE06, with their ends' relaxations, in our DFT code (129 atoms): 178 s on 16 vCPUs (AMD EPYC).", "HSE06 single point, in our DFT code (129 atoms): 41 s on 16 vCPUs (AMD EPYC).", "r²SCAN single points that test a closed shell against spin-polarised states, in our DFT code, 3 runs (129 to 433 atoms): 46 to 194 s each on 16 vCPUs (AMD EPYC)."]}